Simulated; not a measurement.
{"formula": "Cd4SF6", "space_group": "P4_2/nmc", "property": "refractive index and optical absorption", "method": {"name": "r²SCAN by independent particles, moved to HSE06's gap, without excitons, local fields, phonons or spin–orbit coupling", "program": "dft", "known_error": "In our tests on 54 crystals with direct gaps over 1.2 eV, it missed the refractive index measured below the gap by 3% on average, while Abbe numbers were about a quarter too high, and absorption near the edge was often only half the measured."}, "notes": ["The onsets share the error of HSE06's gap. In our tests on 150 semiconductors to which it gave 1 to 4 eV, HSE06 missed the measured gap by 0.3 eV on average, and was up to about 1 eV too narrow in ionic ones.", "The remaining notes are on the crystal's structure and ground state.", "The gap of a halide in r²SCAN is typically 25 to 35% too narrow, by our tests."], "caution": "The crystal's structure or ground state is in some doubt; see the notes after the results.", "structure": {"origin_choice": 2, "cell": {"a": 7.881, "c": 5.499}, "sites": [["Cd", "8g", 0.25, 0.0151, 0.0147], ["S", "2a", 0.75, 0.25, 0.75], ["F", "4d", 0.25, 0.25, 0.2745], ["F", "8f", 0.5361, 0.4639, 0.25]], "relaxed_in": "r²SCAN", "starting_structure": "a calculated one from the Materials Project"}, "values": {"refractive_index_at_long_wavelengths": 1.77, "electronic_permittivity": 3.12, "refractive_index_at_589_nm": 1.8, "refractive_index_at_589_nm_by_polarisation": {"across c": 1.81, "along c": 1.79}, "birefringence_at_long_wavelengths": 0.021, "birefringence_at_589_nm": 0.026, "abbe_number": 26, "onset_of_direct_absorption_at_1_per_μm_eV": 3.42, "onset_above_band_gap_eV": 0.04, "onset_of_direct_absorption_at_10_per_μm_eV": 5.38, "direct_absorption_at_589_nm_per_μm": 0, "efficiency_of_an_ideal_solar_cell_0.5_μm_thick_by_direct_absorption_percent": 1.5}, "ground_state": {"method": "r²SCAN", "program": "dft", "energy_above_hull_meV_per_atom": 27, "magnetic_order": "none"}, "notes_on_the_results": {"notes": ["Every transition is moved up by 0.93 eV, which makes the least direct gap 3.37 eV, as in HSE06. That is also its band gap.", "The transition across r²SCAN's least direct gap, at Γ, is allowed: its Kane energy 2|p|²/m is 1.68 eV, as a mean over polarisations (2.5 across c and 0.00 along c). That is summed over the 2 transitions within about 0.03 eV of the lowest.", "Some polarisation reaches 1 per μm at 3.39 eV, and at 3.71 eV all of them do, a spread of 0.32 eV. By axis, it is first reached at 3.39 eV across c and 3.71 eV along c.", "Up to 10 eV, the mean ε₂, smoothed by 0.1 eV, has a peak of 3.3 at 7.6 eV.", "The remaining notes are on the crystal's structure and ground state.", "Another structure of this formula, one from the Materials Project in space group R-3m, lies 6 meV per atom below the crystal."]}, "run_times": {"this_property": ["HSE06 single point with band energies (22 atoms, 45 k-points, bands at 6 k-points): 55 s on 16 vCPUs (Intel Xeon).", "r²SCAN single point with independent-particle optics (22 atoms, 48 k-points, 12-point k-mesh for the optics, 199 bands, k·p interpolation between the k-points): 99 s on 4 vCPUs (Intel Xeon).", "r²SCAN single point with independent-particle optics (22 atoms, 48 k-points, 1 k-point for the optics, 33 empty bands): 33 s on 4 vCPUs (Intel Xeon).", "Together these used 23 vCPU-minutes."]}}